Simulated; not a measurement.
{"property": "formation energy of a set of charged defects, by several methods", "host": "MgO", "host_structure": "rock-salt", "defect": "Schottky pair", "definition": "The energy to make a vacancy of Mg and one of O, whose ions go to extend the crystal, with the defects far apart and fully charged.", "in_every_method": "The structures are r²SCAN's, in fixed supercells on the host's r²SCAN lattice, and the other methods' values are at those. A method shares the doubts of those that it builds on. There is no zero-point, thermal or spin–orbit term, and the two functionals have no added dispersion term. The supercells have no spin polarisation.", "check_against_measurements": "The measured energies were of five alkali halides and three fluorite-type fluorides, and are themselves unsure by 0.1 to 0.3 eV. None was of doubly charged defects, for which the error from the cell's size is likely to be several times as large.", "methods": [{"method": "r²SCAN", "program": "dft", "how": "Plane-wave PAW DFT at 520 eV, in 216 sites. The structures were relaxed with Γ alone, and the value is from single points with one mean-value k-point. It includes 1.32 eV for the periodic images, as point charges in r²SCAN's static permittivity of 9.8.", "known_error": "It missed 8 measured pair energies of halides by 0.20 eV on average (at worst 0.31 too low).", "formation_energy_eV": 6.85}, {"method": "HSE06", "program": "dft", "how": "r²SCAN's value, plus the change from r²SCAN to HSE06 in self-consistent single points, in 64 sites at 520 eV with one mean-value k-point.", "known_error": "It missed 8 measured pair energies of halides by 0.32 eV on average (at worst 0.52 too low).", "formation_energy_eV": 6.71}, {"method": "RPA+ on r²SCAN's orbitals", "program": "dft", "how": "r²SCAN's value, plus the change from r²SCAN to exact exchange with random-phase correlation and a local short-range correction, evaluated once on r²SCAN's orbitals. That is for the whole cell of 64 sites at 500 eV, without the cores' correlation, at the one k-point (½, ½, 0).", "known_error": "It missed 8 measured pair energies of halides by 0.12 eV on average (at worst 0.31 too high).", "formation_energy_eV": 7.01, "each_run_with_its_scf": ["12.8 minutes on 32 vCPUs, with 16 GiB", "5.8 minutes on 32 vCPUs, with 16 GiB", "5.4 minutes on 32 vCPUs, with 18 GiB"]}, {"method": "RPA+ on HSE06's orbitals", "program": "dft", "how": "HSE06's value, plus the change from HSE06 to exact exchange with random-phase correlation and a local short-range correction, evaluated once on HSE06's orbitals. That is for the whole cell of 64 sites at 500 eV, without the cores' correlation, at the one k-point (½, ½, 0).", "known_error": "It missed 8 measured pair energies of halides by 0.12 eV on average (at worst 0.31 too high).", "formation_energy_eV": 7.0, "each_run_with_its_scf": ["28.2 minutes on 32 vCPUs, with 17 GiB", "6.6 minutes on 32 vCPUs, with 18 GiB", "6.8 minutes on 32 vCPUs, with 18 GiB"]}, {"method": "CCSD(T) embedded in RPA+", "program": "dft", "how": "The value in RPA+ on HSE06's orbitals, plus the change when coupled cluster with singles, doubles and perturbative triples replaces it for 56 electrons on and around 1 Mg and 6 O, and in turn for 56 electrons on and around 1 O and 6 Mg in the perfect crystal, and for the same region with its defect, in the same cell and at the same k-point. It keeps about 8 to 11 virtual natural orbitals for each occupied one, with an MP2 correction for more. The rest of the crystal stays in RPA+. The change for the ions that go to extend the crystal is from its whole cubic cell at (½, ½, ½).", "known_error": "It missed 8 measured pair energies of halides by 0.26 eV on average (at worst 0.57 too low). That is further than RPA+ or r²SCAN, partly from its few virtual orbitals: 18 for each occupied one raised NaCl's by 0.27 eV, though 20 hardly moved LiF's.", "doubts": ["Some of these results are doubtful; see the notes after them."], "formation_energy_eV": 6.76, "each_run_with_its_scf_and_rpa": ["23.3 minutes on 32 vCPUs, with 40 GiB", "22.2 minutes on 32 vCPUs, with 25 GiB", "100.3 minutes on 32 vCPUs, with 37 GiB", "18.6 minutes on 32 vCPUs, with 18 GiB", "0.2 minutes on 32 vCPUs, with 2 GiB", "8.0 minutes on 32 vCPUs, with 42 GiB"], "notes_on_the_results": {"doubts": ["The program warned of coarse_exchange_mesh, as given below."]}}], "warnings_in_those_runs": {"correlation_precision": "With these settings, the correlated method runs partly below double precision.", "coarse_exchange_mesh": "The k-mesh's supercell is only 4.2 Å across, which is too little for exact exchange."}, "structures": {"about": "r²SCAN's places in the smaller cell, in Å, of the atoms near the change, in the perfect crystal and then with each defect. A star marks CCSD(T)'s region.", "unit_cell_ang": [[4.205, 0.0, 0.0], [0.0, 4.205, 0.0], [0.0, 0.0, 4.205]], "supercell_ang": [[8.409, 0.0, 0.0], [0.0, 8.409, 0.0], [0.0, 0.0, 8.409]], "atoms": [["Mg* 0.00 0.00 0.00 → absent", "O* 2.10 0.00 0.00 → 2.23 0.00 0.00", "O* 0.00 0.00 2.10 → 0.00 0.00 2.23", "O* 0.00 2.10 0.00 → 0.00 2.23 0.00", "O* 0.00 0.00 -2.10 → 0.00 0.00 -2.23", "O* 0.00 -2.10 0.00 → 0.00 -2.23 0.00", "O* -2.10 0.00 0.00 → -2.23 0.00 0.00", "Mg 2.10 0.00 2.10 → 2.04 0.00 2.04", "Mg 0.00 -2.10 2.10 → 0.00 -2.04 2.04", "Mg 0.00 2.10 2.10 → 0.00 2.05 2.04", "Mg 2.10 -2.10 0.00 → 2.04 -2.04 0.00", "Mg -2.10 0.00 2.10 → -2.05 0.00 2.04", "Mg -2.10 -2.10 0.00 → -2.05 -2.04 0.00", "Mg 2.10 2.10 0.00 → 2.04 2.05 0.00", "Mg 0.00 -2.10 -2.10 → 0.00 -2.04 -2.05", "Mg 2.10 0.00 -2.10 → 2.04 0.00 -2.05", "Mg -2.10 2.10 0.00 → -2.05 2.05 0.00", "Mg -2.10 0.00 -2.10 → -2.05 0.00 -2.05", "Mg 0.00 2.10 -2.10 → 0.00 2.05 -2.05"], ["O* 0.00 0.00 0.00 → absent", "Mg* -2.10 0.00 0.00 → -2.27 0.00 0.00", "Mg* 0.00 0.00 2.10 → 0.00 0.00 2.27", "Mg* 0.00 2.10 0.00 → 0.00 2.27 0.00", "Mg* 0.00 0.00 -2.10 → 0.00 0.00 -2.28", "Mg* 0.00 -2.10 0.00 → 0.00 -2.27 0.00", "Mg* 2.10 0.00 0.00 → 2.27 0.00 0.00", "O 0.00 2.10 2.10 → 0.00 2.05 2.05", "O -2.10 0.00 2.10 → -2.05 0.00 2.05", "O 0.00 -2.10 2.10 → 0.00 -2.05 2.05", "O -2.10 -2.10 0.00 → -2.05 -2.05 0.00", "O 2.10 0.00 2.10 → 2.05 0.00 2.05", "O 2.10 -2.10 0.00 → 2.05 -2.05 0.00", "O -2.10 2.10 0.00 → -2.05 2.05 0.00", "O 0.00 -2.10 -2.10 → 0.00 -2.05 -2.06", "O 2.10 2.10 0.00 → 2.05 2.05 0.00", "O -2.10 0.00 -2.10 → -2.05 0.00 -2.06", "O 0.00 2.10 -2.10 → 0.00 2.05 -2.06", "O 2.10 0.00 -2.10 → 2.05 0.00 -2.06"]]}, "run_times": ["r²SCAN relaxation of the crystal, in the DFT code (8 atoms): 16 s on 16 vCPUs (AMD EPYC).", "r²SCAN relaxation, in the DFT code, 4 runs (63 to 215 atoms): 11 to 30 s each on 16 vCPUs (AMD EPYC).", "r²SCAN single point, in the DFT code, 6 runs (63 to 216 atoms): 6 to 31 s each on 16 vCPUs (AMD EPYC).", "HSE06 single point, in the DFT code, 3 runs (63 to 64 atoms): 20 to 21 s each on 16 vCPUs (AMD EPYC).", "RPA+ single point, in the DFT code, 2 runs (64 atoms): 768 to 1,692 s each on 32 vCPUs (Intel Xeon).", "RPA+ single point on r²SCAN's orbitals, in the DFT code, 2 runs (63 atoms): 323 to 348 s each on 32 vCPUs (AMD EPYC).", "RPA+ single point on HSE06's orbitals, in the DFT code, 3 runs (8 to 63 atoms): 14 to 411 s each on 32 vCPUs (AMD EPYC).", "CCSD(T) within RPA+ single point on HSE06's orbitals, in the DFT code, 4 runs (8 to 64 atoms): 483 to 1,402 s each on 32 vCPUs (AMD EPYC).", "CCSD(T) within RPA+ single point, in the DFT code (64 atoms): 6,019 s on 32 vCPUs (Intel Xeon)."]}